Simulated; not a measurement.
{"formula": "C13H9N3O6S2", "space_group": "P-1", "property": "electric field gradients and quadrupole couplings", "method": {"name": "r²SCAN+rVV10", "program": "dft", "known_error": "In our tests on 74 crystals, 83 quadrupole couplings of various elements lay typically 10% from the measured ones, and within 25% four times in five, though small ones can be far off."}, "notes": ["The gradients are for atoms at rest. Vzz is the tensor's principal value of largest size. A coupling is the size of eQVzz/h, for the isotope's tabulated quadrupole moment Q (Stone, IAEA, INDC(NDS)-0833, 2021). A site's number counts its element's sites in the structure's order.", "Our tests had no ²H, and no ¹⁴N in a molecule. Where water or a CH₃, NH₃ or NH₄ group turns, a measured coupling is an average, and can be far smaller."], "caution": "Some of these results are doubtful; see the notes after them.", "structure": {"cell": {"a": 6.636, "b": 8.847, "c": 12.602, "alpha": 83.09, "beta": 88.13, "gamma": 71.25}, "sites": [["C", "2i", 0.0971, 0.0576, 0.2344], ["C", "2i", 0.0937, 0.0552, 0.3431], ["C", "2i", 0.1221, 0.5352, 0.7571], ["C", "2i", 0.169, 0.8994, 0.2051], ["C", "2i", 0.2232, 0.3596, 0.7505], ["C", "2i", 0.2178, 0.7791, 0.2918], ["C", "2i", 0.27, 0.2419, 0.8398], ["C", "2i", 0.2629, 0.2962, 0.652], ["C", "2i", 0.2927, 0.6208, 0.2627], ["C", "2i", 0.2983, 0.6232, 0.1538], ["C", "2i", 0.329, 0.1341, 0.6403], ["C", "2i", 0.3384, 0.0782, 0.8324], ["C", "2i", 0.3651, 0.0266, 0.7322], ["H", "2i", 0.0159, 0.5543, 0.8253], ["H", "2i", 0.0323, 0.592, 0.6845], ["H", "2i", 0.0528, 0.1657, 0.1788], ["H", "2i", 0.0475, 0.1563, 0.3891], ["H", "2i", 0.2429, 0.5922, 0.7673], ["H", "2i", 0.3404, 0.5115, 0.3177], ["H", "2i", 0.3475, 0.5215, 0.1086], ["H", "2i", 0.3527, 0.0943, 0.5617], ["H", "2i", 0.3714, -0.0072, 0.9035], ["O", "2i", 0.1736, 0.3637, 0.4737], ["O", "2i", 0.2526, 0.1824, 0.0226], ["O", "2i", 0.2446, 0.4232, 0.9618], ["O", "2i", 0.2943, 0.5232, 0.5516], ["O", "2i", 0.4511, 0.7629, 0.8065], ["O", "2i", 0.4609, 0.8118, 0.6339], ["N", "2i", 0.2527, 0.2865, 0.9491], ["N", "2i", 0.2403, 0.4035, 0.5519], ["N", "2i", 0.4315, 0.8545, 0.7236], ["S", "2i", 0.1755, 0.8631, 0.4103], ["S", "2i", 0.2152, 0.8151, 0.0866]], "relaxed_in": "r²SCAN+rVV10", "starting_structure": "a measured one from the Crystallography Open Database"}, "values": {"sites": {"C1": {"Vzz_1e21_V_per_m2": 1.95, "asymmetry": 0.55}, "C2": {"Vzz_1e21_V_per_m2": -2.3, "asymmetry": 0.27}, "C3": {"Vzz_1e21_V_per_m2": 1.77, "asymmetry": 0.33}, "C4": {"Vzz_1e21_V_per_m2": -1.78, "asymmetry": 0.41}, "C5": {"Vzz_1e21_V_per_m2": 3.66, "asymmetry": 0.24}, "C6": {"Vzz_1e21_V_per_m2": -1.79, "asymmetry": 0.44}, "C7": {"Vzz_1e21_V_per_m2": -2.49, "asymmetry": 0.99}, "C8": {"Vzz_1e21_V_per_m2": -2.44, "asymmetry": 0.99}, "C9": {"Vzz_1e21_V_per_m2": 2.06, "asymmetry": 0.58}, "C10": {"Vzz_1e21_V_per_m2": -2.59, "asymmetry": 0.23}, "C11": {"Vzz_1e21_V_per_m2": 3.72, "asymmetry": 0.23}, "C12": {"Vzz_1e21_V_per_m2": 3.92, "asymmetry": 0.29}, "C13": {"Vzz_1e21_V_per_m2": -2.63, "asymmetry": 0.8}, "H1": {"Vzz_1e21_V_per_m2": 2.79, "asymmetry": 0.07, "isotope": "2H", "quadrupole_coupling_size_MHz": 0.193, "highest_NQR_line_MHz": 0.148}, "H2": {"Vzz_1e21_V_per_m2": 2.82, "asymmetry": 0.07, "isotope": "2H", "quadrupole_coupling_size_MHz": 0.195, "highest_NQR_line_MHz": 0.15}, "H3": {"Vzz_1e21_V_per_m2": 2.94, "asymmetry": 0.07, "isotope": "2H", "quadrupole_coupling_size_MHz": 0.203, "highest_NQR_line_MHz": 0.156}, "H4": {"Vzz_1e21_V_per_m2": 2.92, "asymmetry": 0.1, "isotope": "2H", "quadrupole_coupling_size_MHz": 0.201, "highest_NQR_line_MHz": 0.156}, "H5": {"Vzz_1e21_V_per_m2": 2.72, "asymmetry": 0.04, "isotope": "2H", "quadrupole_coupling_size_MHz": 0.188, "highest_NQR_line_MHz": 0.143}, "H6": {"Vzz_1e21_V_per_m2": 2.84, "asymmetry": 0.06, "isotope": "2H", "quadrupole_coupling_size_MHz": 0.196, "highest_NQR_line_MHz": 0.15}, "H7": {"Vzz_1e21_V_per_m2": 2.89, "asymmetry": 0.08, "isotope": "2H", "quadrupole_coupling_size_MHz": 0.2, "highest_NQR_line_MHz": 0.154}, "H8": {"Vzz_1e21_V_per_m2": 2.84, "asymmetry": 0.03, "isotope": "2H", "quadrupole_coupling_size_MHz": 0.196, "highest_NQR_line_MHz": 0.149}, "H9": {"Vzz_1e21_V_per_m2": 2.81, "asymmetry": 0.02, "isotope": "2H", "quadrupole_coupling_size_MHz": 0.194, "highest_NQR_line_MHz": 0.147}, "O1": {"Vzz_1e21_V_per_m2": -22.0, "asymmetry": 0.67, "isotope": "17O", "quadrupole_coupling_size_MHz": 13.6, "highest_NQR_line_MHz": 3.8}, "O2": {"Vzz_1e21_V_per_m2": -22.0, "asymmetry": 0.68, "isotope": "17O", "quadrupole_coupling_size_MHz": 13.6, "highest_NQR_line_MHz": 3.8}, "O3": {"Vzz_1e21_V_per_m2": -22.9, "asymmetry": 0.6, "isotope": "17O", "quadrupole_coupling_size_MHz": 14.2, "highest_NQR_line_MHz": 4.0}, "O4": {"Vzz_1e21_V_per_m2": -22.5, "asymmetry": 0.59, "isotope": "17O", "quadrupole_coupling_size_MHz": 14.0, "highest_NQR_line_MHz": 3.95}, "O5": {"Vzz_1e21_V_per_m2": -22.2, "asymmetry": 0.67, "isotope": "17O", "quadrupole_coupling_size_MHz": 13.7, "highest_NQR_line_MHz": 3.84}, "O6": {"Vzz_1e21_V_per_m2": -22.2, "asymmetry": 0.65, "isotope": "17O", "quadrupole_coupling_size_MHz": 13.7, "highest_NQR_line_MHz": 3.85}, "N1": {"Vzz_1e21_V_per_m2": -2.01, "asymmetry": 0.14, "Vzz_axis": "at 62° to its shortest bond (to O)", "isotope": "14N", "quadrupole_coupling_size_MHz": 0.992, "highest_NQR_line_MHz": 0.779}, "N2": {"Vzz_1e21_V_per_m2": -1.97, "asymmetry": 0.33, "Vzz_axis": "at 61° to its shortest bond (to O)", "isotope": "14N", "quadrupole_coupling_size_MHz": 0.975, "highest_NQR_line_MHz": 0.812}, "N3": {"Vzz_1e21_V_per_m2": -2.04, "asymmetry": 0.08, "Vzz_axis": "at 62° to its shortest bond (to O)", "isotope": "14N", "quadrupole_coupling_size_MHz": 1.01, "highest_NQR_line_MHz": 0.778}, "S1": {"Vzz_1e21_V_per_m2": 17.0, "asymmetry": 0.61, "isotope": "33S", "quadrupole_coupling_size_MHz": 28.5, "highest_NQR_line_MHz": 15.1}, "S2": {"Vzz_1e21_V_per_m2": 17.1, "asymmetry": 0.67, "isotope": "33S", "quadrupole_coupling_size_MHz": 28.7, "highest_NQR_line_MHz": 15.4}}}, "ground_state": {"method": "r²SCAN+rVV10", "program": "dft", "energy_above_hull_meV_per_atom": 529, "magnetic_order": "none"}, "notes_on_the_results": {"notes": ["By Löwdin's projections, N1's p orbital along the axis of Vzz holds 1.12 electrons, and the two across it 1.06 each on average; N2's p orbital along the axis of Vzz holds 1.13 electrons, and the two across it 1.06 each on average; N3's p orbital along the axis of Vzz holds 1.13 electrons, and the two across it 1.06 each on average. These counts move charge from anions to cations, so they compare only between sites with like neighbours, and to about 0.03 electron. In our tests an imbalance of under 0.2 electron followed the gradient poorly.", "Where the asymmetry is near 1, Vzz's sign and axis say little.", "The remaining notes are on the crystal's structure and ground state.", "In our tests on crystals of molecules, so narrow a gap in r²SCAN+rVV10 was typically 25 to 40% narrower than HSE06's, which may itself be too narrow."]}, "run_times": {"this_property": ["r²SCAN+rVV10 single point with electric field gradients (66 atoms, 72 k-points): 71 s on 16 vCPUs (Intel Xeon).", "r²SCAN+rVV10 single point (66 atoms, 72 k-points): 2.0 min on 16 vCPUs (Intel Xeon).", "Together these used 51 vCPU-minutes."]}}